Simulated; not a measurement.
{"formula": "SrCuTeF", "space_group": "P4/nmm", "property": "point defect", "of": {"defect": "F vacancy"}, "method": {"name": "r²SCAN supercell at one k-point, searched from several starting structures in PBEsol, corrected for its size, and set against HSE06's band edges", "program": "VASP 6.6.1, with our DFT code for the band edges and the permittivity, and pydefect 0.10.1 for the correction", "known_error": "Seven anion vacancies' levels were 0.6 eV from measured ones on average; formation energies were 0.5 eV off for Schottky and Frenkel pairs, nearly all in halides, and a like calculation of neutral oxygen vacancies was 0.8 eV off."}, "notes": ["Charges from +1 to −1 were calculated, in a supercell of 48 atoms whose images lie 9.5 Å apart. There, at one mean-value k-point, away from Γ, VASP relaxed six defect structures with PBEsol, and then, with r²SCAN, the best at each charge that the defect held. A relaxation stops, often at its first step in the second functional, once it is predicted to gain under 4 meV more in the first or 8 meV in the second, and that gain is counted. One that runs out of steps may have up to 50 meV left. The size correction (after Kumagai and Oba) uses a static permittivity of 12.1 to 13.1 by axis.", "F₂ is taken as no richer than at 1000 K and 1 bar, and all else is at 0 K.", "The remaining notes are on the crystal's structure and ground state.", "r²SCAN puts Cu's and Ag's filled d levels too high, so such a compound's gap is typically 0.6 to 1.1 eV too narrow, and can close.", "With spin–orbit coupling a gap in r²SCAN is usually too narrow, so it needn't be nearer the real one than the gap without."], "caution": "Some of these results are doubtful; see the notes after them.", "values": {"host_band_gap_eV": 2.54, "stable_charges": [1, 0, -1], "transition_levels": [{"charges": "+1/0", "above_valence_band_eV": 1.17, "below_conduction_band_eV": 1.37}, {"charges": "0/-1", "above_valence_band_eV": 2.36, "below_conduction_band_eV": 0.18}], "formation_energy_with_fermi_level_at_valence_band_top_eV": {"+1": 1.01, "0": 2.18, "-1": 4.54}, "formation_energy_with_fermi_level_in_mid_gap_eV": 2.18, "growth_for_these_energies": {"favours_the_defect": "most", "chemical_potentials_from_elements_at_0_K_eV": {"F": -4.43}, "in_equilibrium_with": ["the phases into which the crystal would decompose, in its place", "elemental Cu", "solid Cu₇Te₄ from OQMD", "solid SrF₂ from the Materials Project", "solid SrTe from the Materials Project"]}, "unpaired_electrons": {"+1": 0, "0": 1, "-1": 0}, "capture_of_a_carrier": {"charge_before": 1, "captures": "electron", "zero_phonon_line_eV": 1.37, "relaxation_energy_eV": 0.52, "mean_phonon_energy_meV": 20, "huang_rhys_factor": 26.3, "classical_barrier_to_nonradiative_capture_eV": 0.35, "emission_peak_if_radiative_eV": 0.85, "emission_width_at_300_K_eV": 0.4}}, "structure": {"origin_choice": 2, "cell": {"a": 4.24, "c": 9.206}, "sites": [["Sr", "2c", 0.25, 0.25, 0.3542], ["Cu", "2a", 0.75, 0.25, 0], ["Te", "2c", 0.25, 0.25, 0.8262], ["F", "2b", 0.75, 0.25, 0.5]], "relaxed_in": "r²SCAN", "starting_structure": "a calculated one from the Materials Project"}, "ground_state": {"method": "r²SCAN", "program": "our DFT code", "energy_above_hull_meV_per_atom": 11, "magnetic_order": "none"}, "notes_on_the_results": {"notes": ["Aligned by the mean electrostatic potential, HSE06's valence-band top lies 0.51 eV below r²SCAN's, and its conduction-band bottom 0.20 eV above r²SCAN's, whose gap is 1.84 eV with the supercell's settings. These values leave out spin–orbit coupling, which narrows the ground state's gap by 0.15 eV. Unless it is said below, a deep level stays put while those edges move, so its depth changes by that edge's shift.", "At a charge of +1, its 4 nearest Sr (at first 2.51 Å away) move about 0.2 Å outwards, and its 4 nearest F (at first 3.00 Å away) move about 0.1 Å inwards. At a charge of 0, with one unpaired electron and 60% of the atoms' spin on four Sr, its 4 nearest Sr (at first 2.51 Å away) move about 0.05 Å outwards, and its 4 nearest F (at first 3.00 Å away) move about 0.05 Å outwards. At a charge of −1, its 4 nearest Sr (at first 2.51 Å away) move by under 0.05 Å on average, and its 4 nearest F (at first 3.00 Å away) move about 0.1 Å outwards.", "These energies put the crystal 11 meV per atom above its competing phases of other formulas, which is within the functional's error, so it is taken as level with them, which narrows the chemical potentials' range or fixes them.", "At a charge of +1 the defect can capture an electron from the conduction-band bottom, which frees 1.37 eV. The atoms then move, by 4.6 amu^½ Å in mass-weighted distance, and give 0.52 eV to phonons, so the emission peaks at 0.85 eV. Of that relaxation, 0.18 eV is the correction for the cell's size, mostly for the ions' polarisation beyond it. The motion and its forces are only those within the cell. By the forces that set off that motion, the phonons' mean energy is 20 meV, and so the Huang–Rhys factor is 26. That makes the band 0.24 eV wide at half its height in the cold, and 0.40 eV at 300 K. The two states' parabolas cross 0.35 eV up, which is the classical barrier to capture without light. Any error in HSE06's gap passes into these energies. Stiff modes rule the phonons' mean energy, so the Huang–Rhys factor is a lower bound. In our tests in GaN, this method's emission peaks were 0.15 to 0.9 eV too low.", "The level (0/−1) lies inside r²SCAN's own conduction band, and would leave the gap if it moved with that edge to HSE06's. HSE06 often makes so wide a gap too narrow, by a few tenths of an eV or, in the widest, by over 2 eV, so levels may lie further from one edge or both than is given, and one just inside the true gap may be missed. The edges' error also passes into the formation energies of charged states, and of those with a shallow or localised carrier."]}, "run_times": {"this_property": ["Our DFT code, r²SCAN single point (8 atoms, 64 k-points): 6 s on 4 vCPUs (AMD EPYC).", "Our DFT code, HSE06 single point (8 atoms, 64 k-points): 17 s on 16 vCPUs (AMD EPYC).", "Our DFT code, r²SCAN single point with band energies (8 atoms, 128 k-points, bands at 4 k-points): 9 s on 4 vCPUs (AMD EPYC).", "Our DFT code, r²SCAN DFPT Γ-point phonons, permittivity and Born charges with their ground state (8 atoms, 100 k-points, further k-points of its own for the field's response): 28 s on 16 vCPUs (AMD EPYC).", "pydefect, finite-size charge corrections, 6 runs: 2 s each on 4 vCPUs, summing to 12 s.", "Its runs, timed or not, include those on the perfect crystal, and any on an element, but not those behind its hull of competing phases."]}}